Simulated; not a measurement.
{"conductor": "MoSi2 (C11b)", "grain_boundary": "asymmetric 60° boundary (-9 3 4)/(-5 -1 20)", "guest": "Mo in place of Si", "series": ["Mo in place of Si at the asymmetric 60° boundary (-9 3 4)/(-5 -1 20) of MoSi2 (C11b)", "6.63 guests per nm² at the asymmetric 60° boundary (-9 3 4)/(-5 -1 20) of MoSi2 (C11b)"], "method_of_the_energies": "Plane-wave PAW DFT in our DFT code, at 0 K, without vibrations or spin–orbit coupling. The periodic cell has 291 atoms, and two boundaries about 17 Å apart, which an inversion makes alike. r²SCAN relaxed its atoms (to 0.015 eV/Å, on a coarser mesh, and without the program's test for saddles) and its third vector. The energies are single points on a mesh of 16 k-points in the whole zone, in a single layer along the normal, with a Gaussian smearing of 0.15 eV extrapolated to none, and with the search for lower electronic states on. Those in PBEsol and RPBE are on r²SCAN's structures, scaled evenly to each method's own bulk volume. The plane waves fade out smoothly around 450 eV in r²SCAN, 450 eV in PBEsol and 450 eV in RPBE. The segregation energy is the mean cost of moving a guest to the boundary from the perfect crystal, so a negative one favours the boundary. In the perfect crystal the guest is the same antisite, which needn't be the way in which the crystal takes up that excess. It also started from a form that our separate search had found in another cell. That cell is fixed, and has 288 sites and 36 k-points. Any of the host's formula units that are gained or lost count at the bulk's energy. The clean boundary has the same cutoffs and k-points.", "method_of_the_resistance": "Landauer transmission at zero bias between two semi-infinite perfect crystals, from plane-wave PAW DFT in our DFT code, in r²SCAN, PBEsol and LAK (the meta-GGA of Lebeda, Aschebrock and Kümmel), all on one structure. The junction's potential comes from a slab of 507 atoms, with about 20 Å or more of each crystal, k-points that span 38 Å or more, a Gaussian smearing of 0.1 eV and no search for lower electronic states. Each crystal's potential comes from a bulk run of its own. The plane waves fade out smoothly around 450 eV in r²SCAN, 300 eV in PBEsol and 570 eV in LAK. The conductance per area, G, is averaged over the electrons' energies at 300 K, with the atoms at rest, and is summed over 114 inequivalent k-points in r²SCAN, on a fixed mesh of 16×14. With G₁ and G₂ the perfect crystals' ballistic conductances, the specific resistance is 1/G − (1/G₁ + 1/G₂)/2, a formula that takes the arriving electrons' directions to be randomised. 1 fΩ m² is 10⁻¹⁵ Ω m². The junction is one boundary of the periodic cell, cut midway to the next on each side, and not relaxed again. The program's second, refined self-consistent run was left out.", "structure_found_by": "The clean boundary is the lowest that r²SCAN relaxed after a search on learned potentials. Each of its repeats was given 8 guests. 4 independent searches, and one more from their best, made 7,420 trials on the learned PET-MAD-XS, many with annealing, that varied the guests' places and the host's atoms. The learned PET-MAD ranked the best, and another learned potential annealed the lowest again. r²SCAN relaxed 17 candidates, and this is the lowest that ended soundly, as the relaxation's mesh ranked them. No larger repeat was tried, and the search kept the boundary to a layer about 10 Å thick. The host could rebuild, so the added resistance includes any change of the host's own form, and the segregation energy any gain that the clean boundary's search had missed. A guest here is one more Mo atom and one Si atom fewer, on no fixed site.", "tests": "For three lone O and C atoms at such boundaries in Ru and Cu, finer meshes at the boundary changed the segregation energy by at most 0.025 eV (2.5%). A finer sum over k-points, with 15 Å of each crystal in place of 11, changed the added resistance by at most 3% of itself. Thicker grains weren't tested with a guest. Without one, grains about 1.7 times as thick changed the resistance by 7% in MoSi2, by 4% in Cu and by under 2% in seven other conductors. On 15 ordered grain boundaries in 11 conductors, 25 Å of each crystal in the slab changed the resistance by at most 0.5%. As a second code, SIESTA with TBtrans repeated 21 of our smaller general boundaries and faults in PBEsol, on the same structures and by the same formula. Of those, 9 had guests, and all were drawn at random. Our DFT code's whole resistance differed from SIESTA's by a median 0.9%, and by at most 19%.", "lab_check": "We found no usable measurement of what a known amount of an impurity adds to a boundary's resistance. On elemental metals' clean boundaries this method missed its lab check, as in earlier studies, since real polycrystals resisted up to several times as much. These energies haven't been compared with measurements.", "geometry": {"chosen": "At random, from the boundaries with unlike planes on the two sides that fit a small periodic cell, are turned by over 15° and lie over 10° from a symmetric one. It stands for a general boundary, but isn't a draw from a real film's.", "lower grain": {"plane": "(-9 3 4)", "along_x": "[-1 -3 0]"}, "upper grain": {"plane": "(-5 -1 20)", "along_x": "[-3 -5 -1]"}, "disorientation_deg": 60, "that_smallest_equivalent_rotation's_axis_from_the_boundary's_normal_deg": 64, "largest_strain_of_either_grain_in_the_plane_percent": 0.14, "r²SCAN_lattice_constants_A": [3.202, 3.202, 7.818]}, "doubts": ["The added resistance includes any change of the host's own form, which wasn't told apart from the guests' effect.", "Some of these results are doubtful; see the notes after them."], "guests_per_nm2": 6.63, "Mo_atoms_beyond_the_formula's_per_nm2": 9.9, "segregation_energy_eV": {"r²SCAN": -3.36, "PBEsol": -3.19, "RPBE": -3.09}, "resistance": {"r²SCAN": {"specific_resistance_fOhm_m2": 37.1, "conductance_per_fOhm_m2": 0.02222, "perfect_crystal's_ballistic_conductance_per_fOhm_m2": {"lower grain": 0.117, "upper grain": 0.138}, "percent_of_channels_reflected": {"lower grain": 81.1, "upper grain": 83.9}, "percent_that_must_reflect_for_want_of_a_channel_at_the_same_wavevector_of_this_cell": {"lower grain": 25.0, "upper grain": 36.0}, "change_in_the_resistance_on_every_other_k_point_percent": 2.6}, "PBEsol": {"specific_resistance_fOhm_m2": 29.9, "conductance_per_fOhm_m2": 0.02709, "perfect_crystal's_ballistic_conductance_per_fOhm_m2": {"lower grain": 0.129, "upper grain": 0.157}, "percent_of_channels_reflected": {"lower grain": 79.0, "upper grain": 82.8}, "percent_that_must_reflect_for_want_of_a_channel_at_the_same_wavevector_of_this_cell": {"lower grain": 18.0, "upper grain": 33.0}, "change_in_the_resistance_on_every_other_k_point_percent": -5.7}, "LAK": {"specific_resistance_fOhm_m2": 48.6, "conductance_per_fOhm_m2": 0.01738, "perfect_crystal's_ballistic_conductance_per_fOhm_m2": {"lower grain": 0.105, "upper grain": 0.121}, "percent_of_channels_reflected": {"lower grain": 83.5, "upper grain": 85.6}, "percent_that_must_reflect_for_want_of_a_channel_at_the_same_wavevector_of_this_cell": {"lower grain": 34.0, "upper grain": 42.0}, "change_in_the_resistance_on_every_other_k_point_percent": 16.5}}, "its_range_across_methods_as_percent_of_their_mean": 48.8, "resistivity_that_one_such_boundary_across_a_line_every_10_nm_would_add_uOhm_cm": {"r²SCAN": 371, "PBEsol": 299, "LAK": 486}, "the_clean_boundary": {"r²SCAN_energy_J_m2": 1.73, "specific_resistance_fOhm_m2": {"r²SCAN": 21.0, "PBEsol": 18.5, "LAK": 26.2}}, "added_resistance": {"fOhm_m2": {"r²SCAN": 16.1, "PBEsol": 11.4, "LAK": 22.5}, "as_percent_of_the_clean": {"r²SCAN": 76.6, "PBEsol": 61.8, "LAK": 85.9}, "agreement": "Every method has the resistance rise.", "fOhm_m2_on_every_other_k_point": {"r²SCAN": 16.9, "PBEsol": 10.5, "LAK": 27.3}}, "the_boundary": {"about": "In r²SCAN, against the perfect crystal with as many atoms, so that the excess volume and the changes in pairs include the change of composition. An atom is disturbed if its dozen or so nearest neighbours lie, as a root mean square, over 0.26 Å from their places on either side, where one of the wrong element counts as missing. A guest's neighbours reach to 1.25 times its shortest bond to another element, allowing for the atoms' sizes.", "the_guest_in_the_bulk": {"sort": "in an atom's place", "neighbours_A": [["Mo", 2.53], ["Mo", 2.61], ["Si", 2.61], ["Mo", 2.62], ["Mo", 2.63], ["Si", 2.64], ["Si", 2.69], ["Si", 2.69], ["Mo", 2.73], ["Si", 2.77], ["Si", 3.08], ["Si", 3.09]], "Voronoi_volume_A3": 13.9, "Bader_charge_e": 0.43}, "host's_atoms_gained_by_each_repeat": -3, "with_the_guests": {"repeat's_area_A2": 120.6, "excess_volume_A3_per_A2": 0.51, "disturbed_atoms_per_nm2": 51.4, "thickness_of_their_layer_A": 8.3, "change_in_pairs_within_2.92_A_per_nm2": {"Si–Si": -33.2, "Si–Mo": -9.1, "Mo–Mo": 19.9}, "shortest_distances_A": {"Si–Si": {"here": 2.53, "in_the_bulk": 2.58}, "Si–Mo": {"here": 2.43, "in_the_bulk": 2.6}, "Mo–Mo": {"here": 2.54, "in_the_bulk": 3.2}}, "roomiest_hole's_distance_to_its_atoms_A": {"here": 2.17, "in_the_bulk": 1.73}}, "clean": {"repeat's_area_A2": 120.6, "excess_volume_A3_per_A2": 0.3, "disturbed_atoms_per_nm2": 37.3, "thickness_of_their_layer_A": 6.8, "change_in_pairs_within_2.92_A_per_nm2": {"Si–Si": -2.5, "Si–Mo": -14.9, "Mo–Mo": 0.8}, "shortest_distances_A": {"Si–Si": {"here": 2.27, "in_the_bulk": 2.58}, "Si–Mo": {"here": 2.43, "in_the_bulk": 2.6}, "Mo–Mo": {"here": 2.59, "in_the_bulk": 3.2}}, "roomiest_hole's_distance_to_its_atoms_A": {"here": 2.07, "in_the_bulk": 1.73}}}, "structure": {"repeat_in_the_plane_A": [[10.1225, 0.0, 0.0], [1.0175, 11.9165, 0.0]], "lower_crystal": {"fills_the_heights_below_A": 0.0, "vectors_A": [[10.1225, 0.0, 0.0], [1.0175, 11.9165, 0.0], [2.0227, -4.0297, 0.3325]], "atoms_A": [["Mo", 2.027, 6.045, -0.499], ["Si", 2.028, 8.631, -0.053], ["Si", 2.029, 11.172, 0.385]]}, "atoms_between_A": [["Si", 9.117, 3.285, 0.041], ["Mo", 7.091, 9.904, 0.174], ["Si", 4.053, 4.595, 0.274], ["Si", 2.025, 11.177, 0.395], ["Mo", 9.113, 5.874, 0.494], ["Si", 6.07, 0.567, 0.615], ["Si", 4.053, 7.149, 0.718], ["Mo", 1.013, 1.838, 0.831], ["Si", 9.115, 8.463, 0.952], ["Si", 6.073, 3.109, 1.049], ["Mo", 4.05, 9.735, 1.166], ["Si", 1.014, 4.427, 1.273], ["Si", 9.116, 11.003, 1.386], ["Mo", 6.079, 5.7, 1.487], ["Si", 3.033, 0.399, 1.616], ["Si", 1.011, 6.979, 1.722], ["Mo", 8.102, 1.666, 1.814], ["Si", 6.076, 8.295, 1.948], ["Si", 3.039, 2.94, 2.043], ["Mo", 1.013, 9.559, 2.166], ["Si", 8.11, 4.249, 2.251], ["Si", 6.068, 10.838, 2.392], ["Mo", 3.045, 5.528, 2.478], ["Si", 10.112, 0.219, 2.631], ["Si", 8.11, 6.813, 2.705], ["Mo", 5.051, 1.496, 2.816], ["Si", 3.039, 8.115, 2.933], ["Si", 10.127, 2.771, 3.031], ["Mo", 8.1, 9.397, 3.176], ["Si", 5.056, 4.072, 3.274], ["Si", 3.048, 10.668, 3.387], ["Mo", 10.124, 5.361, 3.471], ["Si", 7.077, 0.047, 3.595], ["Si", 5.078, 6.631, 3.684], ["Mo", 2.021, 1.334, 3.835], ["Si", 10.105, 7.954, 3.987], ["Si", 7.101, 2.589, 4.02], ["Mo", 5.055, 9.218, 4.151], ["Si", 2.027, 3.905, 4.243], ["Si", 10.107, 10.486, 4.421], ["Mo", 7.104, 5.183, 4.425], ["Si", 5.025, 11.816, 4.668], ["Si", 2.046, 6.461, 4.681], ["Mo", 9.114, 1.141, 4.805], ["Si", 7.111, 7.773, 4.939], ["Si", 4.017, 2.433, 5.087], ["Mo", 2.028, 9.058, 5.124], ["Si", 9.106, 3.693, 5.215], ["Si", 7.027, 10.353, 5.389], ["Mo", 4.076, 5.005, 5.455], ["Si", 2.059, 11.62, 5.618], ["Mo", 6.039, 1.014, 5.74], ["Si", 9.088, 6.31, 5.752], ["Si", 4.056, 7.543, 5.883], ["Si", 0.95, 2.286, 6.053], ["Si", 6.154, 3.543, 6.163], ["Mo", 9.083, 8.874, 6.246], ["Mo", 1.008, 4.868, 6.38], ["Si", 4.095, 10.204, 6.458], ["Si", 9.081, 11.553, 6.568], ["Si", 6.151, 6.104, 6.603], ["Si", 1.053, 7.412, 6.834], ["Mo", 2.98, 0.839, 6.93], ["Mo", 6.056, 8.708, 7.063], ["Si", 3.063, 3.496, 7.239], ["Mo", 8.221, 4.536, 7.343], ["Si", 1.092, 10.002, 7.346], ["Mo", 7.803, 2.049, 7.663], ["Mo", 10.12, 0.657, 7.751], ["Mo", 6.881, 11.21, 7.946], ["Mo", 3.115, 8.407, 7.988], ["Si", 5.116, 1.885, 8.006], ["Mo", 2.757, 5.894, 8.286], ["Mo", 5.177, 4.501, 8.393], ["Mo", 0.787, 3.179, 8.548], ["Si", 10.174, 5.783, 8.599], ["Mo", 7.685, 6.708, 8.632], ["Si", 5.1, 7.069, 8.807], ["Si", 7.771, 9.104, 9.016], ["Mo", 10.258, 8.376, 9.082], ["Mo", 9.42, 11.029, 9.127], ["Si", 5.048, 9.786, 9.167], ["Mo", 2.607, 10.592, 9.321], ["Si", 1.637, 1.082, 9.697], ["Mo", 4.072, 0.339, 9.738], ["Mo", 3.36, 2.985, 9.777], ["Si", 9.112, 1.626, 9.902], ["Mo", 6.576, 2.221, 10.024], ["Mo", 9.095, 4.217, 10.292], ["Si", 6.669, 4.813, 10.368], ["Si", 4.12, 5.414, 10.574], ["Mo", 1.566, 6.053, 10.675], ["Si", 9.188, 6.792, 10.779], ["Si", 6.654, 7.495, 10.842], ["Mo", 4.125, 8.103, 10.969], ["Si", 1.658, 8.693, 11.012], ["Si", 9.263, 9.403, 11.228], ["Mo", 6.677, 10.059, 11.262], ["Si", 4.12, 10.663, 11.45], ["Si", 1.564, 11.347, 11.49], ["Mo", 8.214, 0.044, 11.68], ["Si", 5.66, 0.648, 11.714], ["Si", 3.158, 1.365, 11.907], ["Mo", 0.594, 2.013, 11.951], ["Si", 8.154, 2.615, 12.08], ["Si", 5.592, 3.253, 12.165], ["Si", 0.572, 4.502, 12.337], ["Mo", 3.142, 3.9, 12.363], ["Si", 8.153, 5.188, 12.521], ["Mo", 5.647, 5.849, 12.623], ["Si", 3.103, 6.477, 12.723], ["Si", 10.711, 7.113, 12.857], ["Mo", 8.17, 7.777, 12.967], ["Si", 5.646, 8.427, 13.019], ["Si", 3.099, 9.05, 13.183], ["Mo", 10.718, 9.697, 13.311], ["Si", 8.179, 10.336, 13.392], ["Si", 5.659, 10.987, 13.528], ["Mo", 3.12, 11.628, 13.641], ["Si", 9.727, 0.376, 13.716], ["Si", 7.156, 1.002, 13.868], ["Mo", 4.639, 1.628, 13.988], ["Si", 2.098, 2.28, 14.071], ["Si", 9.693, 2.935, 14.19], ["Mo", 7.159, 3.572, 14.312], ["Si", 4.651, 4.207, 14.403], ["Si", 2.09, 4.859, 14.526], ["Mo", 9.689, 5.495, 14.62], ["Si", 7.17, 6.138, 14.725], ["Si", 4.629, 6.794, 14.853], ["Mo", 2.103, 7.431, 14.966], ["Si", 9.699, 8.067, 15.052], ["Si", 7.159, 8.716, 15.185], ["Mo", 4.634, 9.361, 15.288], ["Si", 2.114, 9.997, 15.397], ["Si", 9.692, 10.652, 15.522], ["Mo", 7.164, 11.283, 15.631], ["Si", 3.621, 0.008, 15.729], ["Si", 1.084, 0.66, 15.866], ["Mo", 8.681, 1.301, 15.964], ["Si", 6.163, 1.937, 16.071], ["Si", 3.613, 2.589, 16.2], ["Mo", 1.085, 3.226, 16.3], ["Si", 8.682, 3.869, 16.394], ["Si", 6.147, 4.521, 16.53], ["Mo", 3.619, 5.158, 16.625]], "upper_crystal": {"fills_the_heights_above_A": 16.673, "vectors_A": [[10.1225, 0.0, 0.0], [1.0175, 11.9165, 0.0], [2.5322, 1.9283, 0.3319]], "atoms_A": [["Mo", 3.619, 5.158, 16.625], ["Si", 2.606, 6.102, 18.85], ["Si", 1.611, 7.03, 21.037]]}}, "notes_on_the_results": {"doubts": ["This crystal has few states at its Fermi level, so a defect's energy settles slowly with the cell. Neither the bulk's cell nor the boundary's is shown to be large enough for the segregation energy.", "Fewer than two of the independent searches ended on a form that r²SCAN puts within 0.03 J/m² of this one, so a lower one may well exist.", "This conductor has so few channels that over a quarter find none across the boundary at the same wavevector of this repeat. A boundary with no short repeat may resist quite differently.", "In r²SCAN, PBEsol and LAK: a crystal has few channels. ", "In LAK: the sum over k-points may be over 5% off."]}, "run_times": ["search for the boundary's low forms, on the learned potentials PET-MAD-XS and PET-MAD, 5 runs: 6,720 to 6,841 s each on 32 vCPUs (AMD EPYC).", "anneals by molecular dynamics, and relaxations with a learned potential, and not DFT, 2 runs (291 to 297 atoms): 495 to 769 s each on one shared H100.", "r²SCAN relaxation of a form of the boundary, in our DFT code, 17 runs (291 to 297 atoms): 203 to 655 s each on 16 vCPUs (AMD EPYC, AMD EPYC 9755, AMD EPYC 9R45, Intel Xeon, Intel Xeon 6975P-C, Intel Xeon Platinum 8488C).", "r²SCAN relaxation of the guest in the perfect crystal, in our DFT code, 2 runs (288 atoms): 18 to 22 s each on one H100.", "r²SCAN single point of the perfect supercell, in our DFT code, 2 runs (288 atoms): 12 to 54 s each on one H100.", "r²SCAN single point of the guest in the perfect crystal, in our DFT code, 2 runs (288 atoms): 98 to 148 s each on one H100.", "PBEsol relaxation of the bulk, in our DFT code (3 atoms): 36 s on 16 vCPUs (AMD EPYC).", "PBEsol single point of the guest in the perfect crystal, in our DFT code (288 atoms): 56 s on one H100.", "PBEsol single point of the perfect supercell, in our DFT code (288 atoms): 28 s on one H100.", "RPBE relaxation of the bulk, in our DFT code (3 atoms): 35 s on 16 vCPUs (AMD EPYC).", "RPBE single point of the guest in the perfect crystal, in our DFT code (288 atoms): 58 s on one H100.", "RPBE single point of the perfect supercell, in our DFT code (288 atoms): 27 s on one H100.", "r²SCAN single point of the bicrystal with its guests, in our DFT code (291 atoms): 7,965 s on 32 vCPUs (Intel Xeon).", "r²SCAN single points of the grains' perfect crystals, in our DFT code (3 atoms): 10 s on one H200.", "PBEsol single point of the bicrystal with its guests, in our DFT code (291 atoms): 1,739 s on 32 vCPUs (Intel Xeon).", "PBEsol single points of the grains' perfect crystals, in our DFT code (3 atoms): 12 s on one H200.", "RPBE single point of the bicrystal with its guests, in our DFT code (291 atoms): 4,345 s on 32 vCPUs (Intel Xeon).", "RPBE single points of the grains' perfect crystals, in our DFT code (3 atoms): 15 s on one H200.", "r²SCAN single point of the bicrystal, in our DFT code (297 atoms): 92 s on one H200.", "PBEsol single point of the bicrystal, in our DFT code (297 atoms): 47 s on one H200.", "RPBE single point of the bicrystal, in our DFT code (297 atoms): 51 s on one H200.", "r²SCAN transmission in our DFT code, 2 runs (507 to 510 atoms): 484 to 566 s each on one H100.", "PBEsol transmission in our DFT code, 2 runs (507 to 510 atoms): 451 to 540 s each on one H100.", "LAK transmission in our DFT code (507 atoms): 1,503 s on one H100.", "LAK transmission in our DFT code (510 atoms): 513 s on one H200."]}